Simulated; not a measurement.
{"formula": "SrCa8As6", "space_group": "R-3", "property": "infrared spectrum", "method": {"name": "r²SCAN+rVV10, from the harmonic vibrations at Γ and the Born charges, with the response to a field in r²SCAN", "program": "dft", "known_error": "In our tests of r²SCAN on 200 measured infrared and Raman lines of 41 crystals, half of the frequencies were within 1.6% and nine in ten within 7%, soft ones worst, but no intensity was compared with a measurement."}, "notes": ["By symmetry, the optical modes are 7Ag + 7Eg, seen in Raman spectra alone; and 7Au + 7Eu, seen in infrared spectra alone.", "Only a few kinds of bond are examined in naming a mode's motion, so it may also stretch others.", "The lines are at their harmonic, transverse frequencies. Stability away from Γ wasn't calculated. Intensities are areas, averaged over directions and for a mole of the formula as it's written. A relative one has the largest as 100, and is null where symmetry forbids the line. Brackets give the direction of the field that is absorbed. Only the main shares of the kinetic energy are given.", "The remaining notes are on the crystal's structure and ground state.", "The gap in r²SCAN+rVV10 is typically 20 to 30% too narrow, by our tests."], "values": {"infrared_active_lines": 14, "strongest_line_cm-1": 218, "its_intensity_km_per_mol": 1960, "total_intensity_km_per_mol": 4539, "highest_polar_longitudinal_frequency_cm-1": 264, "lines": [{"frequency_cm-1": 73, "symmetry": "Eu (⊥ c)", "relative_intensity": 0, "raman_active": false, "kinetic_energy": "As 53%, Ca 26%, Sr 22%"}, {"frequency_cm-1": 80, "symmetry": "Eg", "relative_intensity": null, "raman_active": true, "kinetic_energy": "As 57%, Ca 43%"}, {"frequency_cm-1": 91, "symmetry": "Ag", "relative_intensity": null, "raman_active": true, "kinetic_energy": "As 50%, Ca 50%"}, {"frequency_cm-1": 92, "symmetry": "Au (∥ c)", "relative_intensity": 0, "raman_active": false, "kinetic_energy": "As 46%, Ca 41%"}, {"frequency_cm-1": 102, "symmetry": "Eg", "relative_intensity": null, "raman_active": true, "kinetic_energy": "As 74%, Ca 26%"}, {"frequency_cm-1": 111, "symmetry": "Eu (⊥ c)", "relative_intensity": 6, "raman_active": false, "kinetic_energy": "Sr 55%, As 34%"}, {"frequency_cm-1": 117, "symmetry": "Au (∥ c)", "relative_intensity": 3, "raman_active": false, "kinetic_energy": "Sr 60%, As 25%, Ca 15%"}, {"frequency_cm-1": 121, "symmetry": "Eg", "relative_intensity": null, "raman_active": true, "kinetic_energy": "Ca 56%, As 44%", "motion": "stretches Ca–As"}, {"frequency_cm-1": 126, "symmetry": "Ag", "relative_intensity": null, "raman_active": true, "kinetic_energy": "As 61%, Ca 39%"}, {"frequency_cm-1": 128, "symmetry": "Eu (⊥ c)", "relative_intensity": 35, "raman_active": false, "kinetic_energy": "Ca 67%, As 26%", "motion": "stretches Ca–As"}, {"frequency_cm-1": 130, "symmetry": "Au (∥ c)", "relative_intensity": 30, "raman_active": false, "kinetic_energy": "As 68%, Ca 26%"}, {"frequency_cm-1": 140, "symmetry": "Ag", "relative_intensity": null, "raman_active": true, "kinetic_energy": "As 95%"}, {"frequency_cm-1": 141, "symmetry": "Eu (⊥ c)", "relative_intensity": 9, "raman_active": false, "kinetic_energy": "Ca 64%, As 34%"}, {"frequency_cm-1": 142, "symmetry": "Au (∥ c)", "relative_intensity": 43, "raman_active": false, "kinetic_energy": "As 55%, Ca 43%"}, {"frequency_cm-1": 144, "symmetry": "Eg", "relative_intensity": null, "raman_active": true, "kinetic_energy": "Ca 66%, As 34%"}, {"frequency_cm-1": 150, "symmetry": "Ag", "relative_intensity": null, "raman_active": true, "kinetic_energy": "Ca 58%, As 42%"}, {"frequency_cm-1": 169, "symmetry": "Eg", "relative_intensity": null, "raman_active": true, "kinetic_energy": "As 60%, Ca 40%"}, {"frequency_cm-1": 171, "symmetry": "Eu (⊥ c)", "relative_intensity": 0, "raman_active": false, "kinetic_energy": "As 62%, Ca 36%"}, {"frequency_cm-1": 181, "symmetry": "Ag", "relative_intensity": null, "raman_active": true, "kinetic_energy": "Ca 97%"}, {"frequency_cm-1": 195, "symmetry": "Au (∥ c)", "relative_intensity": 1, "raman_active": false, "kinetic_energy": "Ca 90%"}, {"frequency_cm-1": 209, "symmetry": "Au (∥ c)", "relative_intensity": 0, "raman_active": false, "kinetic_energy": "Ca 63%, As 37%", "motion": "stretches Ca–As"}, {"frequency_cm-1": 216, "symmetry": "Ag", "relative_intensity": null, "raman_active": true, "kinetic_energy": "Ca 65%, As 35%", "motion": "stretches Ca–As"}, {"frequency_cm-1": 218, "symmetry": "Eu (⊥ c)", "relative_intensity": 100, "raman_active": false, "kinetic_energy": "Ca 67%, As 33%", "motion": "stretches Ca–As"}, {"frequency_cm-1": 228, "symmetry": "Eg", "relative_intensity": null, "raman_active": true, "kinetic_energy": "Ca 77%, As 23%", "motion": "stretches Ca–As"}, {"frequency_cm-1": 234, "symmetry": "Ag", "relative_intensity": null, "raman_active": true, "kinetic_energy": "Ca 86%", "motion": "stretches Ca–As"}, {"frequency_cm-1": 237, "symmetry": "Eu (⊥ c)", "relative_intensity": 4, "raman_active": false, "kinetic_energy": "Ca 91%", "motion": "stretches Ca–As"}, {"frequency_cm-1": 239, "symmetry": "Au (∥ c)", "relative_intensity": 0, "raman_active": false, "kinetic_energy": "Ca 84%", "motion": "stretches Ca–As"}, {"frequency_cm-1": 241, "symmetry": "Eg", "relative_intensity": null, "raman_active": true, "kinetic_energy": "Ca 92%", "motion": "stretches Ca–As"}]}, "structure": {"cell": {"a": 8.282, "c": 21.805}, "sites": [["Sr", "3a", 0, 0, 0], ["Ca", "6c", 0, 0, 0.333], ["Ca", "18f", 0.0006, 0.335, 0.7816], ["As", "18f", 0.0008, 0.3375, 0.9224]], "relaxed_in": "r²SCAN+rVV10", "starting_structure": "a calculated one from the Alexandria database"}, "ground_state": {"method": "r²SCAN+rVV10", "program": "dft", "energy_above_hull_meV_per_atom": 20, "magnetic_order": "none"}, "notes_on_the_results": {"notes": ["The Born charges, as means over directions and each element's atoms, are 2.19 for Sr, 1.96 for Ca and −2.98 for As. A line's dipole needn't follow from the mean Born charges, since their principal values run from 1.70 to 2.44 for Sr."]}, "run_times": {"this_property": ["r²SCAN+rVV10 finite-difference Γ-point phonons with their ground state (15 atoms, 50 k-points): 97 s on 16 vCPUs (AMD EPYC).", "r²SCAN DFPT permittivity and Born charges with their ground state (15 atoms, 50 k-points, further k-points of its own for the field's response): 25 s on 16 vCPUs (AMD EPYC).", "Together these used 33 vCPU-minutes."]}}